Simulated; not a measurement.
{"formula": "VCoCuAl", "space_group": "F-43m", "property": "Bader charges", "method": {"name": "r²SCAN, with Bader's analysis of the density", "program": "our DFT code", "known_error": "In our tests on over 100 crystals, our DFT code's and VASP's mean charges of an element differed by 0.01 e in the median, and by about 0.3 e at most, in perchlorates, where our DFT code's match a calculation with all the electrons."}, "notes": ["A Bader charge is not an oxidation state: in a salt it's usually smaller, and in an alloy it also counts how the atoms share the space.", "Our own script averages the atoms' charges, and gives any maximum of the density on a bond between two like atoms of a non-metal or metalloid to those atoms.", "Electrons between the atoms, as in an electride, count as an atom's unless the density has a maximum there.", "The remaining notes are on the crystal's structure and ground state.", "r²SCAN puts the magnetic metals Cr, Fe and Co too low in energy beside many of their compounds, so one that has been made can seem unstable, most of all where that element is among its competing phases.", "r²SCAN can give a metal moments that are too large, or that the real one lacks, and can choose the wrong order."], "caution": "The crystal's structure or ground state is in some doubt; see the notes after the results.", "values": {"mean_charges_e": {"V": 0.99, "Co": -1.59, "Cu": -1.1, "Al": 1.7}, "mean_basin_volumes_Å3": {"V": 10.1, "Co": 17.0, "Cu": 14.9, "Al": 6.5}}, "structure": {"cell": {"a": 5.789}, "sites": [["V", "4a", 0, 0, 0], ["Co", "4c", 0.25, 0.25, 0.25], ["Cu", "4d", 0.75, 0.75, 0.75], ["Al", "4b", 0.5, 0.5, 0.5]], "relaxed_in": "r²SCAN", "starting_structure": "a calculated one from the Alexandria database"}, "ground_state": {"method": "r²SCAN", "program": "our DFT code", "energy_above_hull_meV_per_atom": 115, "magnetic_order": "antiferromagnetic"}, "notes_on_the_results": {"notes": ["The remaining notes are on the crystal's structure and ground state.", "In its magnetic order, a distortion strains the crystal by up to 0.3% and shifts atoms by up to 0.01 Å, which is averaged out in the structure that is given."]}, "run_times": {"this_property": ["Our DFT code, r²SCAN single point with Bader charges, 2 runs (8 atoms, 2,048 k-points, spin-polarised): 54 to 57 s each on 16 vCPUs (AMD EPYC)."]}}